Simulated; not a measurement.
{"formula": "Ca4HfNb3N8", "space_group": "R-3m", "property": "relaxed structure and formation energy", "method": {"name": "r²SCAN", "program": "dft", "known_error": "On compounds other than oxides and halides in our tests, it missed measured formation enthalpies by 0.06 eV per atom and volumes by 1.6% on average. Its competing phases and elements may have used any of our builds. Put on one zero, their energies agreed within 0.13 meV per atom in nine of ten, but about one magnetic run in fifty ended in another state."}, "notes": ["A learned potential took the relaxation's first steps, and DFT finished it. No distortion of lower symmetry was looked for, except any that an order of spins or orbitals brings, so the crystal may be unstable against one.", "The values with spin–orbit coupling rest on a further run, with no atom moved. All the others leave it out.", "The hull is built from a list of measured and predicted phases of these elements, in the same method. Most of those were relaxed by a learned potential and then loosely by DFT, which in a few left the potential's cell as it was.", "In our tests the cohesive energies of 22 transition metals missed by 0.4 eV per atom on average, and a compound carries its elements' errors in proportion.", "The states at the Fermi level are averaged over about 0.1 eV.", "A label such as Ca1 counts that element's sites, in the structure's order.", "The formation energy is relative to fcc Ca, hcp Hf, bcc Nb and N₂ molecules.", "Our list of phases has no other structure of this formula, so none was compared."], "values": {"formation_energy_eV_per_atom": -1.481, "energy_above_hull_meV_per_atom": 19, "cohesive_energy_eV_per_atom": 6.0, "band_gap_eV": 0.0, "states_at_fermi_level_per_eV_per_atom": 0.3, "unenhanced_sommerfeld_coefficient_mJ_per_K2_per_mol_of_atoms": 0.71, "density_g_per_cm3": 6.16, "volume_Å3_per_atom": 12.3, "magnetic_order": "none", "formation_energy_with_spin_orbit_eV_per_atom": -1.481, "band_gap_with_spin_orbit_eV": 0.0, "states_at_fermi_level_with_spin_orbit_per_eV_per_atom": 0.3, "dimensions_of_bonding": 3, "is_polar": false, "nearest_neighbours_Å": {"Nb–N": 2.18, "Hf–N": 2.21, "Ca–N": 2.42}, "neighbours": {"Ca1": "6 N at 2.42 Å [CaN₆ octahedron, angles 81 to 99°]", "Ca2": "6 N (2 at 2.43 and 4 at 2.45 Å) [CaN₆ octahedron, angles 82 to 98°]", "Hf": "6 N at 2.21 Å and 6 Nb at 3.20 Å [HfN₆ octahedron, angles 86 to 94°]", "Nb": "6 N (4 at 2.18 and 2 at 2.20 Å), 4 Nb at 3.20 Å and 2 Hf at 3.20 Å [NbN₆ octahedron, angles 86 to 94°]", "N1": "3 Nb at 2.20 Å and 3 Ca at 2.43 Å", "N2": "2 Nb at 2.18 Å, 1 Hf at 2.21 Å and 3 Ca (1 at 2.42 and 2 at 2.45 Å)"}, "shortest_distances_of_other_pairs_Å": {"Ca–Ca": 3.2, "Ca–Hf": 3.33, "Ca–Nb": 3.33}, "lowest_mixture_of_other_formulas": [{"formula": "Ca2NbN3", "space_group": "Cmc2_1", "share_of_atoms": 0.562, "formation_energy_eV_per_atom": -1.413, "structure_is_from": "our own calculations"}, {"formula": "CaHfN2", "space_group": "R-3m", "share_of_atoms": 0.25, "formation_energy_eV_per_atom": -1.818, "structure_is_from": "the Materials Project"}, {"formula": "NbN", "space_group": "P-62m", "share_of_atoms": 0.188, "formation_energy_eV_per_atom": -1.338, "structure_is_by_analogy": true}], "energy_above_that_mixture_meV_per_atom": 19}, "structure": {"cell": {"a": 6.397, "c": 16.655}, "sites": [["Ca", "3a", 0, 0, 0], ["Ca", "9e", 0.5, 0, 0], ["Hf", "3b", 0, 0, 0.5], ["Nb", "9d", 0.5, 0, 0.5], ["N", "6c", 0, 0, 0.2383], ["N", "18h", 0.1646, 0.8354, 0.0956]], "relaxed_in": "r²SCAN", "before_relaxation": {"source": "a calculated one from the Alexandria database", "space_group": "R-3m", "cell": {"a": 6.437, "c": 16.76}, "sites": [["Ca", "3a", 0, 0, 0], ["Ca", "9e", 0.5, 0, 0], ["Hf", "3b", 0, 0, 0.5], ["Nb", "9d", 0.5, 0, 0.5], ["N", "6c", 0, 0, 0.239], ["N", "18h", 0.1653, 0.8347, 0.0952]]}}, "notes_on_the_results": {"notes": ["Through its 6 N, Ca1 shares edges with 6 Ca and 6 Nb, and corners with 6 Hf. Through its 6 N, Ca2 shares edges with 6 Ca, 2 Hf and 4 Nb, and corners with 6 Nb. Through its 6 N, Hf shares edges with 6 Ca and 6 Nb, and corners with 6 Ca. Through its 6 N, Nb shares edges with 6 Ca, 2 Hf and 4 Nb, and corners with 6 Ca.", "No lower state came from starting with parallel or opposed spins."]}, "run_times": {"relaxation_and_ground_state": ["The learned potential PET-MAD, first guess at the structure, which DFT may not use (16 atoms): 12 s on 4 vCPUs (AMD EPYC).", "r²SCAN single point, 6 runs (16 atoms): from 12 s (196 k-points, light settings) to 27 s (196 k-points, spin-polarised, light settings) on 4 vCPUs (AMD EPYC), summing to 1.9 min.", "r²SCAN single point, 6 runs: from 15 s (16 atoms, 196 k-points, spin-polarised, light settings) to 53 s (32 atoms, 108 k-points, spin-polarised, light settings) on 16 vCPUs (AMD EPYC), summing to 2.8 min.", "r²SCAN relaxation, 2 runs (16 atoms): 12 s (6×6×6 k-mesh, 5 steps) and 31 s (11×11×11 k-mesh, 4 steps) on 16 vCPUs (AMD EPYC).", "r²SCAN single point with band energies (16 atoms, 6×6×6 k-mesh, bands at 162 k-points): 18 s on 16 vCPUs (AMD EPYC).", "r²SCAN single point with density of states (16 atoms, 98 k-points, 784-point k-mesh for the density of states): 11 s on 16 vCPUs (AMD EPYC).", "r²SCAN+SOC single point with density of states (16 atoms, 98 k-points, 784-point k-mesh for the density of states): 28 s on 16 vCPUs (AMD EPYC).", "Together these used 80 vCPU-minutes."]}}